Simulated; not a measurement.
{"formula": "YTaO4", "space_group": "C2/c", "property": "point defect", "of": {"defect": "interstitial O"}, "method": {"name": "r²SCAN supercell at one k-point, searched from several starting structures in PBEsol, relaxed in VASP, given its energies by single points in our DFT code, corrected for its size, and set against HSE06's band edges", "program": "VASP 6.6.1 for the supercells' structures, with our DFT code for their energies, our DFT code for the band edges and the permittivity, and pydefect 0.10.1 for the correction", "known_error": "This sort of defect wasn't checked systematically, but donors' levels deeper than 0.1 eV were 0.4 eV from measured ones on average, and anion vacancies' 0.6 eV; formation energies were 0.5 eV off for Schottky and Frenkel pairs, nearly all in halides, and a like calculation of neutral oxygen vacancies was 0.8 eV off. All those tests but the oxygen vacancies' had VASP's energies for the supercells, and not our DFT code's. The cells weren't relaxed again in our DFT code, which would usually change the energies only slightly. A capture's relaxation and emission peak are more sensitive to that."}, "notes": ["Charges from +2 to −2 were calculated, in a supercell of 60 atoms whose images lie 9.8 Å apart. There, at one mean-value k-point, away from Γ, VASP relaxed 17 defect structures with PBEsol, and then, with r²SCAN, the best at each charge that the defect held. A relaxation stops, often at its first step in the second functional, once it is predicted to gain under 4 meV more in the first or 8 meV in the second, and that gain is counted. One that runs out of steps may have up to 50 meV left. The size correction (after Kumagai and Oba) uses a static permittivity of 13 to 29 by axis.", "The remaining notes are on the crystal's structure and ground state.", "In a wide-gap oxide of Ti, V, Nb, Ta, Mo or W, the gap in r²SCAN is typically 0 to 15% below the measured edge of absorption, by our tests."], "caution": "Some of these results are doubtful; see the notes after them.", "structure": {"cell": {"a": 6.99, "b": 10.966, "c": 5.06, "beta": 130.65}, "sites": [["Y", "4e", 0, 0.1314, 0.25], ["Ta", "4e", 0, 0.6018, 0.25], ["O", "8f", 0.1575, 0.2903, 0.6607], ["O", "8f", 0.2426, 0.4686, 0.2118]], "relaxed_in": "r²SCAN", "starting_structure": "a calculated one from the Materials Project"}, "values": {"host_band_gap_eV": 5.71, "stable_charges": [2, 1, 0, -2], "transition_levels": [{"charges": "+2/+1", "above_valence_band_eV": 0.57, "below_conduction_band_eV": 5.14}, {"charges": "+1/0", "above_valence_band_eV": 0.92, "below_conduction_band_eV": 4.79}, {"charges": "0/-2", "above_valence_band_eV": 2.8, "below_conduction_band_eV": 2.92}], "formation_energy_with_fermi_level_at_valence_band_top_eV": {"+2": 1.14, "+1": 1.72, "0": 2.64, "-1": 5.62, "-2": 8.24}, "formation_energy_with_fermi_level_in_mid_gap_eV": 2.52, "growth_for_these_energies": {"favours_the_defect": "most", "chemical_potentials_from_elements_at_0_K_eV": {"O": -1.1}, "in_equilibrium_with": ["O₂ gas at 1000 K and 1 bar"]}, "opposite_growth": {"chemical_potentials_from_elements_at_0_K_eV": {"O": -4.64}, "in_equilibrium_with": ["elemental Ta", "solid Y₃TaO₇ from the Materials Project"], "adds_to_formation_energy_eV": 3.54}, "unpaired_electrons": {"+2": 0, "+1": 1, "0": 0, "-2": 0}, "capture_of_a_carrier": {"charge_before": -1, "captures": "hole", "zero_phonon_line_eV": 2.98, "relaxation_energy_eV": 2.08, "mean_phonon_energy_meV": 29, "huang_rhys_factor": 71.0, "classical_barrier_to_nonradiative_capture_eV": 0.1, "emission_peak_if_radiative_eV": 0.9, "emission_width_at_300_K_eV": 0.81}}, "ground_state": {"method": "r²SCAN", "program": "our DFT code", "energy_above_hull_meV_per_atom": 0, "magnetic_order": "none"}, "notes_on_the_results": {"notes": ["Aligned by the mean electrostatic potential, HSE06's valence-band top lies 0.72 eV below r²SCAN's, and its conduction-band bottom 0.36 eV above r²SCAN's, whose gap is 4.63 eV with the supercell's settings. These values leave out spin–orbit coupling, which hardly changes the ground state's gap. Unless it is said below, a deep level stays put while those edges move, so its depth changes by that edge's shift.", "The formation energies and levels are from single points in our DFT code with r²SCAN, at the same k-point, on the structures that VASP relaxed: the perfect cell's and the defect's at charges of +2, +1, 0, −1 and −2, and also as the trapped hole distorts it. The elements' energies are our DFT code's too, as the chemical potentials are. The structures, the spins, the orbitals that decide which states count and the relaxation that follows a capture are VASP's. So are r²SCAN's own gap and band edges above, and the energy by which the perfect crystal traps a carrier, which therefore compares only roughly with the energies here.", "The level (0/−2) takes more than one electron at once (negative U), and there the charge −1 lies 0.18 eV higher.", "At a charge of −2, it has 1 Ta at 2.01 Å, 3 O at 2.25 to 2.41 Å and 3 Y at 2.31 to 2.47 Å. At a charge of 0, it has 1 O at 1.50 Å. At a charge of +1, with one unpaired electron and 80% of the atoms' spin on three O, it has 1 O at 1.43 Å. At a charge of +2, it has 2 O at 1.44 to 1.51 Å.", "From its element at 0 K, whatever else that would form, it costs 1.10 eV less.", "At a charge of −1 the defect can capture a hole from the valence-band top, which frees 2.98 eV. The atoms then move, by 4.3 amu^½ Å in mass-weighted distance, and give 2.08 eV to phonons, so the emission peaks at 0.90 eV. Of that relaxation, 0.33 eV is the correction for the cell's size, mostly for the ions' polarisation beyond it. The motion and its forces are only those within the cell. By the forces that set off that motion, the phonons' mean energy is 29 meV, and so the Huang–Rhys factor is 71. That makes the band 0.58 eV wide at half its height in the cold, and 0.81 eV at 300 K. The two states' parabolas cross 0.10 eV up, which is the classical barrier to capture without light. Any error in HSE06's gap passes into these energies. This capture is at the level (0/−1), 2.98 eV above the valence-band top and 2.73 eV below the conduction-band bottom. That isn't among the levels above, since the state at a charge of −1 misses being stable by 0.18 eV where it comes nearest. In that state, with one unpaired electron and 82% of the atoms' spin on two O, it has 2 Ta at 2.00 to 2.18 Å, 3 O at 2.01 to 2.37 Å and 1 Y at 2.36 Å, and one O atom has moved 0.8 Å away from it. Stiff modes rule the phonons' mean energy, so the Huang–Rhys factor is a lower bound. The hole is taken from its band's edge, though by this method it first traps itself in this crystal, by 0.46 eV, which would lower the zero-phonon line by as much. In our tests in GaN, this method's emission peaks were 0.15 to 0.9 eV too low.", "O₂ is taken as no richer than at 1000 K and 1 bar, and all else is at 0 K. With the Fermi level less than 1.60 eV below the conduction-band bottom its energy is below zero, so it would form until it had pushed the Fermi level back.", "The level (+2/+1) lies inside r²SCAN's own valence band, and would leave the gap if it moved with that edge to HSE06's. By this method, the last hole at a charge of +2 is bound hardly more deeply, if at all, than one that traps itself in the perfect crystal, which gains 0.46 eV with its self-interaction avoided. So it may belong or pass to the host, and that charge may not be stable. Each charge's spin was chosen in PBEsol, at a k-point that splits degenerate levels, so a higher one may be the true one. Only its likeliest places were calculated, so a lower one may have been missed. Only the nearest neighbours are listed, so longer bonds may be left out. In such a compound of Ta, HSE06's gap may be too wide as well as too narrow, and the levels' depths err with it. The edges' error also passes into the formation energies of charged states, and of those with a shallow or localised carrier.", "Another form of this crystal is 4 meV per atom lower, so this one may be unstable to a distortion that this supercell can't hold."]}, "run_times": {"this_property": ["Our DFT code, r²SCAN single point, 8 runs: from 6 s (60 atoms, 1 k-point) to 32 s (61 atoms, 1 k-point, spin-polarised, charged cell) on 4 vCPUs, summing to 2.5 min.", "Our DFT code, HSE06 single point with band energies (12 atoms, 45 k-points, bands at 4 k-points): 39 s on 16 vCPUs (AMD EPYC).", "Our DFT code, r²SCAN single point with band energies, 2 runs (12 atoms, 147 k-points): 11 s (bands at 4 k-points) and 15 s (bands at 15 k-points) on 4 vCPUs.", "Our DFT code, r²SCAN DFPT Γ-point phonons, permittivity and Born charges with their ground state (12 atoms, 75 k-points, further k-points of its own for the field's response): 18 s on 16 vCPUs (AMD EPYC).", "pydefect, finite-size charge corrections, 27 runs: 2 to 4 s each on 4 vCPUs, summing to 68 s.", "Its runs, timed or not, include those on the perfect crystal, and any on an element, but not those behind its hull of competing phases."]}}